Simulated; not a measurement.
{"formula": "Ca8IrGa2", "space_group": "C2/m", "property": "orbital make-up of the electronic states", "method": {"name": "r²SCAN, with Löwdin's projections of the states", "program": "our DFT code", "known_error": "In our tests on 61 crystals, our DFT code and VASP agreed within 0.05 eV on a centre and 1 point on a share nine times in ten, but another choice of orbitals often changes a share by 10 to 60% of itself, and typically moves a centre by 0.1 eV, or by 0.3 for an early metal's d and 0.7 for a metal's p."}, "notes": ["Our DFT code projects the states on free atoms' orbitals, made orthogonal by Löwdin's method, and our own script averages over energy, so counts and shares are approximate.", "A shell's centre is the mean energy of the middle 80% of its filled states, over all its element's atoms, and its marks are the means around their 10% and 90% points. Its count includes its share of the bonds, so a formally empty shell has one too.", "Energies are from the Fermi level, and states are counted down to −12 eV, or −17 for Ga 4s and Ga 4p. A shell may have gaps between its marks, so its centre is a mean and needn't be a level. Weight in a distant band can pull a mark far out, and the centre too.", "Densities of states are of both spins, and are converged to about 5%, except beside narrow peaks and in dips. Those at the Fermi level are averaged over about 0.1 eV, so beside a steep edge they take in its tail.", "The rest of the states lies in shells that aren't named, such as most elements' outer s, or in no orbital, as between the atoms. Most metals' empty p shells aren't projected on, so their neighbours' counts and shares take in part of that weight.", "The empty d shell of Ca is projected on for the shares, and not for the counts.", "The d shell of Ca is wide enough to take in part of the neighbours' states, so its weight at the Fermi level can be too high.", "These states are calculated without spin–orbit coupling, which would split Ir 5d."], "values": {"filled_shells": {"Ir 5d": {"electrons_per_atom": 8.8, "centre_eV": -1.87, "lower_mark_eV": -2.2, "upper_mark_eV": -1.5}, "Ga 4s": {"electrons_per_atom": 1.7, "centre_eV": -5.7, "lower_mark_eV": -6.2, "upper_mark_eV": -3.1}, "Ga 4p": {"electrons_per_atom": 3.7, "centre_eV": -1.07, "lower_mark_eV": -2.3, "upper_mark_eV": -0.2}}, "states_at_the_fermi_level_per_eV_per_atom": 0.76, "mean_states_per_eV_per_atom_in_ranges_from_the_fermi_level": {"−1.5 to 0 eV": 0.61, "−0.3 to 0 eV": 0.75, "0 to 0.3 eV": 0.71, "0 to 1.5 eV": 0.64}, "shares_at_the_fermi_level_percent": {"Ca 3d": 55, "Ga 4p": 20, "Ir 5d": 2, "Ga 4s": 1, "the rest": 23}, "states_at_the_fermi_level_per_eV_per_atom_of_its_element": {"Ca 3d": 0.58, "Ir 5d": 0.16, "Ga 4s": 0.022, "Ga 4p": 0.82}}, "structure": {"cell": {"a": 18.282, "b": 5.236, "c": 7.078, "beta": 107.77}, "sites": [["Ca", "4i", 0.0937, 0, 0.4208], ["Ca", "4i", 0.1553, 0, 0.9548], ["Ca", "4i", 0.2911, 0, 0.6981], ["Ca", "4i", 0.4722, 0, 0.1981], ["Ir", "2a", 0, 0, 0], ["Ga", "4i", 0.3168, 0, 0.2911]], "relaxed_in": "r²SCAN", "starting_structure": "a calculated one from the Alexandria database"}, "ground_state": {"method": "r²SCAN", "program": "our DFT code", "energy_above_hull_meV_per_atom": 46, "magnetic_order": "none"}, "notes_on_the_results": {"notes": ["Within 1.5 eV of the Fermi level the density of states, per eV and atom and averaged over about 0.1 eV, is highest (1.30) at the upper end of that range. Within 1.5 eV of the Fermi level it is lowest (0.26) at +0.45 eV."]}, "run_times": {"this_property": ["Our DFT code, r²SCAN single point with density of states, 2 runs (11 atoms, 294 k-points, 1,690-point k-mesh for the density of states): 60 to 61 s each on 16 vCPUs (AMD EPYC).", "Of these, the runs added for the analysis of the shells (methods run: r²SCAN) used 16 vCPU-minutes.", "Of these, the runs added for the analysis of the Fermi level (methods run: r²SCAN) used 16 vCPU-minutes.", "A calculation may also rest on runs that weren't added for it."]}}